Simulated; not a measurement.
{"formula": "K2UW2O10", "space_group": "Pnma", "property": "electric field gradients and quadrupole couplings", "method": {"name": "r²SCAN", "program": "dft", "known_error": "In our tests on 74 crystals, 83 quadrupole couplings of various elements lay typically 10% from the measured ones, and within 25% four times in five, though small ones can be far off."}, "notes": ["The gradients are for atoms at rest. Vzz is the tensor's principal value of largest size. A coupling is the size of eQVzz/h, for the isotope's tabulated quadrupole moment Q (Stone, IAEA, INDC(NDS)-0833, 2021). A site's number counts its element's sites in the structure's order. The gradients are calculated with harder PAW data than usual, which can change the gradients at elements other than U by about a tenth.", "Spin–orbit coupling is left out, which can move the gradients at and beside U and W. In our tests it moved some heavy elements' by next to nothing, and Bi's in Bi₂Se₃ by over half.", "The remaining notes are on the crystal's structure and ground state.", "Where empty 5f levels set the gap, that in r²SCAN can be far narrower than a hybrid functional's, and we haven't tested it against measurement.", "With spin–orbit coupling a gap in r²SCAN is usually too narrow, so it needn't be nearer the real one than the gap without."], "caution": "Some of these results are doubtful; see the notes after them.", "values": {"sites": {"K1": {"Vzz_1e21_V_per_m2": -1.43, "asymmetry": 0.18, "isotope": "39K", "quadrupole_coupling_size_MHz": 2.08, "highest_NQR_line_MHz": 1.05}, "K2": {"Vzz_1e21_V_per_m2": 1.33, "asymmetry": 0.69, "isotope": "39K", "quadrupole_coupling_size_MHz": 1.93, "highest_NQR_line_MHz": 1.04}, "U": {"Vzz_1e21_V_per_m2": 85.2, "asymmetry": 0.53, "Vzz_axis": "towards a neighbouring O"}, "W": {"Vzz_1e21_V_per_m2": -25.3, "asymmetry": 0.11}, "O1": {"Vzz_1e21_V_per_m2": 5.16, "asymmetry": 0.24, "isotope": "17O", "quadrupole_coupling_size_MHz": 3.19, "highest_NQR_line_MHz": 0.948}, "O2": {"Vzz_1e21_V_per_m2": 1.13, "asymmetry": 0.88, "isotope": "17O", "quadrupole_coupling_size_MHz": 0.7, "highest_NQR_line_MHz": 0.189}, "O3": {"Vzz_1e21_V_per_m2": 1.2, "asymmetry": 0.78, "isotope": "17O", "quadrupole_coupling_size_MHz": 0.744, "highest_NQR_line_MHz": 0.204}, "O4": {"Vzz_1e21_V_per_m2": 4.77, "asymmetry": 0.52, "isotope": "17O", "quadrupole_coupling_size_MHz": 2.95, "highest_NQR_line_MHz": 0.845}, "O5": {"Vzz_1e21_V_per_m2": -4.58, "asymmetry": 0.44, "isotope": "17O", "quadrupole_coupling_size_MHz": 2.83, "highest_NQR_line_MHz": 0.821}, "O6": {"Vzz_1e21_V_per_m2": 2.16, "asymmetry": 0.3, "isotope": "17O", "quadrupole_coupling_size_MHz": 1.34, "highest_NQR_line_MHz": 0.394}, "O7": {"Vzz_1e21_V_per_m2": -2.61, "asymmetry": 0.94, "isotope": "17O", "quadrupole_coupling_size_MHz": 1.62, "highest_NQR_line_MHz": 0.432}}}, "structure": {"cell": {"a": 14.103, "b": 7.577, "c": 8.622}, "sites": [["K", "4c", 0.1949, 0.25, 0.1519], ["K", "4c", 0.2821, 0.25, 0.6706], ["U", "4c", 0.4957, 0.25, 0.0261], ["W", "8d", 0.0734, 0.502, 0.855], ["O", "4c", 0.0809, 0.25, 0.8676], ["O", "4c", 0.1223, 0.25, 0.4423], ["O", "4c", 0.3693, 0.25, 0.9894], ["O", "4c", 0.4635, 0.25, 0.3124], ["O", "8d", 0.0161, 0.0281, 0.651], ["O", "8d", 0.0769, 0.534, 0.0655], ["O", "8d", 0.1926, 0.5307, 0.8099]], "relaxed_in": "r²SCAN", "starting_structure": "a measured one from the Crystallography Open Database"}, "ground_state": {"method": "r²SCAN", "program": "dft", "energy_above_hull_meV_per_atom": 0, "magnetic_order": "none"}, "notes_on_the_results": {"notes": ["Where the asymmetry is near 1, Vzz's sign and axis say little.", "The remaining notes are on the crystal's structure and ground state.", "The ground state's band edges weren't searched for again with spin–orbit coupling, so its gap with that may be too wide."]}, "run_times": {"this_property": ["r²SCAN single point with electric field gradients (60 atoms, 48 k-points, 800 eV cutoff): 6.5 min on 16 vCPUs (Intel Xeon)."]}}